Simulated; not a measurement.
{"conductor": "CoSi2 (fluorite)", "boundary": "Σ9 (221)[1-10] symmetric tilt boundary", "disorientation_deg": 38.9, "guest": "B in place of Si", "series": ["The resistance that guests add to the Σ9 (221)[1-10] symmetric tilt boundary of CoSi2 (fluorite)", "The resistance that B adds to conductors' grain boundaries"], "method": "Landauer transmission at zero bias between two semi-infinite perfect crystals, from plane-wave PAW DFT in our DFT code, in r²SCAN, PBEsol and LAK (the meta-GGA of Lebeda, Aschebrock and Kümmel), all on one structure. The junction's potential comes from a slab of 166 atoms, with about 15 Å or more of each crystal, k-points that span 38 Å or more, a Gaussian smearing of 0.1 eV and no search for lower electronic states. Each crystal's potential comes from a bulk run of its own. The plane waves fade out smoothly around 510 eV in r²SCAN, 390 eV in PBEsol and 570 eV in LAK. The conductance per area, G, is averaged over the electrons' energies at 300 K, with the atoms at rest, and is summed over 617 inequivalent k-points in r²SCAN, which the program refined. With G₁ and G₂ the perfect crystals' ballistic conductances, the specific resistance is 1/G − (1/G₁ + 1/G₂)/2, a formula that takes the arriving electrons' directions to be randomised. 1 fΩ m² is 10⁻¹⁵ Ω m². Those sizes and methods are of the cell with 2.36 guests per nm². The clean boundary has the same cutoffs, in its own repeat.", "structure_found_by": "The clean boundary is flat, ordered and at 0 K. 718 trials on interatomic potentials, ranked by the learned potential PET-MAD, proposed its forms, at the crystal's own composition. r²SCAN relaxed the best in a periodic bicrystal, whose boundaries are about 12 Å apart, and this is the lowest that ended soundly, or the simplest that ties with it. It was then set between two perfect crystals at r²SCAN's lattice, which were held at the offset of that bicrystal's grains, and r²SCAN relaxed the 19 Å between them again, in a slab with about 7 Å or more of each. At 0.79 guests per nm², a learned potential proposed the guest's sites, r²SCAN relaxed 6 of them, and the lowest sound one was taken. Each denser cell starts from that site in a smaller repeat, with no new search, so it needn't be the lowest form at its coverage, and whether it would form wasn't calculated. Every cell was relaxed as a bicrystal with guests at one of its two boundaries, whose grains could part and slide, and then between perfect crystals as the clean one was. The guests are an ordered array, and not a random one. The dilute guest had no moment over 0.1 μB, so no cell has spin.", "tests": "On 15 ordered grain boundaries in 11 conductors, 25 Å of each crystal in the slab changed the resistance by at most 0.5%. Relaxing a region about 10 Å thicker around each of those boundaries changed its resistance by at most 2%. As a second code, SIESTA with TBtrans repeated 200 of our smaller ordered boundaries in PBEsol, on the same structures and by the same formula. Of those, 95 had a guest, and 183 were drawn at random. It gave no result on 2 more. Our DFT code's whole resistance differed from SIESTA's by a median 1.3%, and by at most 20%. In seven null tests, in which the guest was the host's own atom in a shaken supercell, the resistance came within 1.5% of the clean boundary's, and our margin for a real change is twice that. Without the refined run, what the guests add in the main method moved by a median 0.2% of the clean boundary's resistance, and by at most 3%, in 51 cells of 19 cases. A null test at copper's coherent twin was then 3.6% off, so without that run the margin is 7% at a boundary that reflects under a tenth.", "lab_check": "We found no usable measurement of what a known amount of an impurity adds to a boundary's resistance. On elemental metals' clean boundaries this method missed its lab check, as in earlier studies, since real polycrystals resisted up to several times as much.", "the_dilute_site": {"about": "In r²SCAN, PBEsol and RPBE, on r²SCAN's structures, scaled to each method's lattice, at a fixed length and at 0 K. A negative energy favours the boundary over the guest's lowest such site in the bulk. In 20 tests, twice the area moved such an energy by about 0.04 eV on average (3 to 6% of the mean size), and by 0.2 eV at most. The lab check above isn't of these energies.", "sort": "in place of Si", "distance_from_the_boundary's_plane_A": 2.25, "segregation_energy_eV": {"r²SCAN": -1.17, "PBEsol": -1.19, "RPBE": -1.03}}, "by_coverage": [{"guests_per_nm2": 0.79, "guests'_spacing_along_their_rows_and_between_those_A": [11.3, 11.2], "doubts": ["Some of these results are doubtful; see the notes after them."], "results": {"r²SCAN": {"specific_resistance_fOhm_m2": 1.95, "conductance_per_fOhm_m2": 0.314, "perfect_crystal's_ballistic_conductance_per_fOhm_m2": 0.812, "percent_of_channels_reflected": 61.3, "program's_estimate_of_the_k_sum's_error_in_the_conductance_percent": 0.8}, "PBEsol": {"specific_resistance_fOhm_m2": 1.86, "conductance_per_fOhm_m2": 0.3245, "perfect_crystal's_ballistic_conductance_per_fOhm_m2": 0.82, "percent_of_channels_reflected": 60.4, "program's_estimate_of_the_k_sum's_error_in_the_conductance_percent": 0.9}, "LAK": {"specific_resistance_fOhm_m2": 2.02, "conductance_per_fOhm_m2": 0.3064, "perfect_crystal's_ballistic_conductance_per_fOhm_m2": 0.806, "percent_of_channels_reflected": 62.0, "program's_estimate_of_the_k_sum's_error_in_the_conductance_percent": 0.8}}, "clean_boundary's_specific_resistance_fOhm_m2": {"r²SCAN": 1.98, "PBEsol": 1.9, "LAK": 2.05}, "added_resistance_fOhm_m2": {"r²SCAN": -0.03, "PBEsol": -0.03, "LAK": -0.03}, "added_as_percent_of_the_clean": {"r²SCAN": -1, "PBEsol": -2, "LAK": -2}, "agreement": "The change is within our margin of 3% in every method.", "in_r²SCAN": {"guest's_neighbours_within_1.25_times_its_shortest_bonds_A": {"Co": [1.95, 2.14, 2.14], "Si": [2.09, 2.29, 2.29]}, "widening_over_the_clean_boundary_A": -0.03, "grains'_slide_from_the_start_A": 0.02, "largest_change_in_a_distance_under_3.5_A_from_the_start_A": 0.05, "guest's_Bader_charge_e": -0.65}, "notes_on_the_results": {"doubts": ["In r²SCAN and PBEsol and LAK this cell or the clean one lacks the second, refined self-consistent run, so their difference is less sure."]}}, {"guests_per_nm2": 2.36, "guests'_spacing_along_their_rows_and_between_those_A": [3.8, 11.3], "doubts": ["Some of these results are doubtful; see the notes after them."], "results": {"r²SCAN": {"specific_resistance_fOhm_m2": 1.95, "conductance_per_fOhm_m2": 0.3144, "perfect_crystal's_ballistic_conductance_per_fOhm_m2": 0.813, "percent_of_channels_reflected": 61.3, "program's_estimate_of_the_k_sum's_error_in_the_conductance_percent": 0.8}, "PBEsol": {"specific_resistance_fOhm_m2": 1.85, "conductance_per_fOhm_m2": 0.3261, "perfect_crystal's_ballistic_conductance_per_fOhm_m2": 0.82, "percent_of_channels_reflected": 60.2, "program's_estimate_of_the_k_sum's_error_in_the_conductance_percent": 0.7}, "LAK": {"specific_resistance_fOhm_m2": 2.03, "conductance_per_fOhm_m2": 0.3059, "perfect_crystal's_ballistic_conductance_per_fOhm_m2": 0.807, "percent_of_channels_reflected": 62.1, "program's_estimate_of_the_k_sum's_error_in_the_conductance_percent": 0.7}}, "clean_boundary's_specific_resistance_fOhm_m2": {"r²SCAN": 1.98, "PBEsol": 1.9, "LAK": 2.05}, "added_resistance_fOhm_m2": {"r²SCAN": -0.03, "PBEsol": -0.05, "LAK": -0.02}, "added_as_percent_of_the_clean": {"r²SCAN": -2, "PBEsol": -3, "LAK": -1}, "agreement": "The change is within our margin of 3% in every method.", "in_r²SCAN": {"guest's_neighbours_within_1.25_times_its_shortest_bonds_A": {"Co": [2.02, 2.16, 2.16], "Si": [2.11, 2.39, 2.39, 2.41]}, "widening_over_the_clean_boundary_A": -0.12, "grains'_slide_from_the_start_A": 0.09, "largest_change_in_a_distance_under_3.5_A_from_the_start_A": 0.33, "guest's_Bader_charge_e": -0.61}, "notes_on_the_results": {"doubts": ["In r²SCAN and PBEsol and LAK this cell or the clean one lacks the second, refined self-consistent run, so their difference is less sure."]}}], "the_boundary": {"about": "In r²SCAN, for the clean boundary in the periodic bicrystal. A bond joins unlike atoms within 2.88 Å. An atom is disturbed if its neighbours lie, as a root mean square, over a tenth of the shortest bond from their places in either grain.", "lattice_constants_A": [5.316, 5.316, 5.316], "energy_J_m2": 0.974, "excess_volume_A3_per_A2": 0.09, "repeat's_area_A2": 42.4, "the_boundary's_plane_is": "a glide plane", "disturbed_atoms_per_nm2": 51.9, "net_bonds_missing_per_nm2": 9.4, "shortest_distances_A": {"bicrystal": {"Co–Co": 2.78, "Co–Si": 2.17, "Si–Si": 2.36}, "bulk": {"Co–Co": 3.76, "Co–Si": 2.3, "Si–Si": 2.66}}}, "structure_at_2.36_guests_per_nm2": {"guest's_place_among_the_atoms_between_counted_from_0": 24, "repeat_in_the_plane_A": [[3.7587, 0.0, 0.0], [0.0, 11.276, 0.0]], "lower_crystal": {"fills_the_heights_below_A": 2.927, "vectors_A": [[-3.7587, 0.0, 0.0], [0.0, -11.276, 0.0], [1.8793, 3.1322, 0.8859]], "atoms_A": [["Co", 2.733, 6.27, 4.034], ["Si", 2.733, 5.644, 6.249], ["Si", 2.733, 4.391, 10.678]]}, "atoms_between_A": [["Co", 0.854, 3.141, 3.148], ["Si", 2.733, 1.888, 3.585], ["Si", 0.854, 7.524, 3.598], ["Co", 2.733, 6.275, 4.029], ["Si", 0.854, 5.022, 4.479], ["Si", 2.733, 10.663, 4.485], ["Co", 0.854, 9.403, 4.921], ["Si", 2.733, 8.144, 5.382], ["Si", 0.854, 2.532, 5.367], ["Co", 2.733, 1.281, 5.804], ["Si", 0.854, 0.021, 6.227], ["Si", 2.733, 5.649, 6.232], ["Co", 0.854, 4.408, 6.708], ["Si", 0.854, 8.764, 7.128], ["Si", 2.733, 3.153, 7.131], ["Co", 2.733, 7.492, 7.615], ["Si", 2.733, 0.683, 8.024], ["Si", 0.854, 6.248, 8.066], ["Co", 0.854, 10.677, 8.427], ["Si", 2.733, 9.415, 8.875], ["Si", 0.854, 3.814, 8.927], ["Co", 2.733, 2.626, 9.393], ["Si", 0.854, 1.332, 9.719], ["Si", 2.733, 6.806, 9.76], ["B", 2.734, 4.447, 10.258], ["Co", 0.854, 5.499, 10.426], ["Si", 0.854, 9.99, 10.593], ["Co", 2.734, 8.729, 11.112], ["Si", 0.855, 7.592, 11.382], ["Si", 2.734, 2.006, 11.624], ["Co", 0.854, 0.618, 11.813], ["Si", 2.733, 10.726, 12.168], ["Si", 2.736, 4.9, 12.322], ["Co", 0.856, 6.095, 12.953], ["Si", 2.735, 7.414, 13.243], ["Si", 0.856, 1.958, 13.507], ["Co", 2.735, 3.118, 13.748], ["Si", 0.856, 4.316, 14.292], ["Si", 2.736, 9.903, 14.367], ["Co", 0.856, 11.187, 14.508], ["Si", 0.856, 6.776, 15.101], ["Si", 2.736, 1.206, 15.122], ["Co", 2.736, 8.035, 15.487], ["Si", 0.856, 9.307, 15.965], ["Si", 2.736, 3.69, 16.012], ["Co", 0.856, 4.921, 16.487], ["Si", 0.856, 0.523, 16.809], ["Si", 2.736, 6.188, 16.886], ["Co", 2.736, 1.772, 17.295], ["Si", 2.736, 8.671, 17.731], ["Si", 0.856, 3.023, 17.776], ["Co", 0.856, 9.938, 18.16], ["Si", 2.736, 11.184, 18.641], ["Si", 0.856, 5.566, 18.672], ["Co", 2.736, 6.823, 19.096], ["Si", 0.856, 8.074, 19.522], ["Si", 2.736, 2.411, 19.517], ["Co", 0.856, 3.672, 19.979], ["Si", 2.736, 4.928, 20.411], ["Si", 0.856, 10.561, 20.396], ["Co", 2.736, 0.536, 20.855], ["Si", 0.856, 1.786, 21.293], ["Si", 2.736, 7.436, 21.31], ["Co", 0.856, 8.687, 21.741]], "upper_crystal": {"fills_the_heights_above_A": 21.964, "vectors_A": [[3.7587, 0.0, 0.0], [0.0, 11.276, 0.0], [-1.8793, -3.1322, 0.8859]], "atoms_A": [["Co", 2.736, 9.311, 11.998], ["Si", 2.736, 9.938, 14.212], ["Si", 2.736, 11.19, 18.642]]}}, "run_times": ["r²SCAN relaxation between two leads, in our DFT code (112 atoms): 14 s on one H200.", "r²SCAN relaxation of a bicrystal and its third vector, in our DFT code, 4 runs (84 to 252 atoms): 21 to 530 s each on 32 vCPUs (AMD EPYC, AMD EPYC 9755, Intel Xeon).", "r²SCAN relaxation between two leads, in our DFT code (336 atoms): 1,427 s on 32 vCPUs (AMD EPYC 9755).", "r²SCAN transmission in our DFT code (498 atoms): 646 s on one H100.", "PBEsol transmission in our DFT code (498 atoms): 603 s on one H100.", "LAK transmission in our DFT code (498 atoms): 2,513 s on one H100.", "r²SCAN transmission in our DFT code, 2 runs (166 atoms): 601 to 2,240 s each on 32 vCPUs (AMD EPYC, AMD EPYC 9755).", "PBEsol transmission in our DFT code, 2 runs (166 atoms): 868 to 2,104 s each on 32 vCPUs (AMD EPYC 9755).", "LAK transmission in our DFT code, 2 runs (166 atoms): 1,229 to 2,842 s each on 32 vCPUs (AMD EPYC 9755).", "r²SCAN relaxation between two leads, in our DFT code (112 atoms): 20 s on one H100."]}